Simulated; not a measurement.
{"formula": "Ti2FeCo3", "space_group": "R-3m", "property": "orbital make-up of the electronic states", "method": {"name": "r²SCAN, with Löwdin's projections of the states", "program": "our DFT code", "known_error": "In our tests on 61 crystals, our DFT code and VASP agreed within 0.05 eV on a centre and 1 point on a share nine times in ten, but another choice of orbitals often changes a share by 10 to 60% of itself, and typically moves a centre by 0.1 eV, or by 0.3 for an early metal's d and 0.7 for a metal's p."}, "notes": ["Our DFT code projects the states on free atoms' orbitals, made orthogonal by Löwdin's method, and our own script averages over energy, so counts and shares are approximate.", "A shell's centre is the mean energy of the middle 80% of its filled states, over all its element's atoms, and its marks are the means around their 10% and 90% points. Its count includes its share of the bonds, so a formally empty shell has one too.", "Energies are from the Fermi level, and states are counted down to −12 eV, or −17 for Ti 3d. A shell may have gaps between its marks, so its centre is a mean and needn't be a level. Weight in a distant band can pull a mark far out, and the centre too.", "Densities of states are of both spins, and are converged to about 5%, except beside narrow peaks and in dips. Those at the Fermi level are averaged over about 0.1 eV, so beside a steep edge they take in its tail.", "The rest of the states lies in shells that aren't named, such as most elements' outer s, or in no orbital, as between the atoms. Most metals' empty p shells aren't projected on, so their neighbours' counts and shares take in part of that weight.", "The remaining notes are on the crystal's structure and ground state.", "r²SCAN puts the magnetic metals Cr, Fe and Co too low in energy beside many of their compounds, so one that has been made can seem unstable, most of all where that element is among its competing phases.", "r²SCAN can give a metal moments that are too large, or that the real one lacks, and can choose the wrong order."], "structure": {"cell": {"a": 4.783, "c": 11.543}, "sites": [["Ti", "6c", 0, 0, 0.3746], ["Fe", "3a", 0, 0, 0], ["Co", "9d", 0.5, 0, 0.5]], "relaxed_in": "r²SCAN", "starting_structure": "a guess, made by putting other elements into another crystal's structure, and relaxing or resizing it with learned potentials"}, "values": {"filled_shells": {"Ti 3d": {"electrons_per_atom": 2.9, "centre_eV": -2.15, "lower_mark_eV": -4.4, "upper_mark_eV": -0.3}, "Fe 3d": {"electrons_per_atom": 6.7, "centre_eV": -3.09, "lower_mark_eV": -4.9, "upper_mark_eV": -1.3}, "Co 3d": {"electrons_per_atom": 7.8, "centre_eV": -2.81, "lower_mark_eV": -4.5, "upper_mark_eV": -1.1}}, "states_at_the_fermi_level_per_eV_per_atom": 0.94, "mean_states_per_eV_per_atom_in_ranges_from_the_fermi_level": {"−1.5 to 0 eV": 0.72, "−0.3 to 0 eV": 0.81, "0 to 0.3 eV": 1.1, "0 to 1.5 eV": 1.39}, "shares_at_the_fermi_level_percent": {"Co 3d": 46, "Ti 3d": 33, "Fe 3d": 10, "the rest": 11}, "states_at_the_fermi_level_per_eV_per_atom_of_its_element": {"Ti 3d": 0.92, "Fe 3d": 0.56, "Co 3d": 0.87}}, "ground_state": {"method": "r²SCAN", "program": "our DFT code", "energy_above_hull_meV_per_atom": 109, "magnetic_order": "ferrimagnetic"}, "notes_on_the_results": {"notes": ["Within 1.5 eV of the Fermi level the density of states, per eV and atom and averaged over about 0.1 eV, is highest (2.42) at +0.90 eV. It stays above half of that from +0.58 to +1.18 eV. Within 1.5 eV of the Fermi level it is lowest (0.46) at −1.30 eV."]}, "run_times": {"this_property": ["Our DFT code, r²SCAN single point with density of states (6 atoms, 9×9×9 k-mesh, 17×17×17 k-mesh for the density of states, spin-polarised): 39 s on 16 vCPUs (AMD EPYC)."]}}